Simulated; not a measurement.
{"formula": "Ti6MoGa", "space_group": "P-6m2", "property": "orbital make-up of the electronic states", "method": {"name": "r²SCAN, with Löwdin's projections of the states", "program": "our DFT code", "known_error": "In our tests on 61 crystals, our DFT code and VASP agreed within 0.05 eV on a centre and 1 point on a share nine times in ten, but another choice of orbitals often changes a share by 10 to 60% of itself, and typically moves a centre by 0.1 eV, or by 0.3 for an early metal's d and 0.7 for a metal's p."}, "notes": ["Our DFT code projects the states on free atoms' orbitals, made orthogonal by Löwdin's method, and our own script averages over energy, so counts and shares are approximate.", "A shell's centre is the mean energy of the middle 80% of its filled states, over all its element's atoms, and its marks are the means around their 10% and 90% points. Its count includes its share of the bonds, so a formally empty shell has one too.", "Energies are from the Fermi level, and states are counted down to −17 eV. A shell may have gaps between its marks, so its centre is a mean and needn't be a level. Weight in a distant band can pull a mark far out, and the centre too.", "Densities of states are of both spins, and are converged to about 5%, except beside narrow peaks and in dips. Those at the Fermi level are averaged over about 0.1 eV, so beside a steep edge they take in its tail.", "The rest of the states lies in shells that aren't named, such as most elements' outer s, or in no orbital, as between the atoms. Most metals' empty p shells aren't projected on, so their neighbours' counts and shares take in part of that weight."], "values": {"filled_shells": {"Ti 3d": {"electrons_per_atom": 2.9, "centre_eV": -1.45, "lower_mark_eV": -3.1, "upper_mark_eV": -0.3}, "Mo 4d": {"electrons_per_atom": 5.5, "centre_eV": -1.94, "lower_mark_eV": -3.1, "upper_mark_eV": -0.6}, "Ga 4s": {"electrons_per_atom": 1.2, "centre_eV": -7.06, "lower_mark_eV": -7.8, "upper_mark_eV": -3.9}, "Ga 4p": {"electrons_per_atom": 2.7, "centre_eV": -2.71, "lower_mark_eV": -4.5, "upper_mark_eV": -0.9}}, "states_at_the_fermi_level_per_eV_per_atom": 0.94, "mean_states_per_eV_per_atom_in_ranges_from_the_fermi_level": {"−1.5 to 0 eV": 1.14, "−0.3 to 0 eV": 0.83, "0 to 0.3 eV": 1.21, "0 to 1.5 eV": 1.44}, "shares_at_the_fermi_level_percent": {"Ti 3d": 76, "Mo 4d": 12, "Ga 4p": 4, "the rest": 8}, "states_at_the_fermi_level_per_eV_per_atom_of_its_element": {"Ti 3d": 0.96, "Mo 4d": 0.89, "Ga 4s": 0.015, "Ga 4p": 0.29}}, "structure": {"cell": {"a": 5.739, "c": 4.645}, "sites": [["Ti", "3j", 0.4962, 0.5038, 0], ["Ti", "3k", 0.8376, 0.1624, 0.5], ["Mo", "1a", 0, 0, 0], ["Ga", "1d", "1/3", "2/3", 0.5]], "relaxed_in": "r²SCAN", "starting_structure": "a calculated one from the Open Quantum Materials Database"}, "ground_state": {"method": "r²SCAN", "program": "our DFT code", "energy_above_hull_meV_per_atom": 130, "magnetic_order": "none"}, "notes_on_the_results": {"notes": ["Within 1.5 eV of the Fermi level the density of states, per eV and atom and averaged over about 0.1 eV, is highest (1.82) at −0.75 eV. It stays above half of that from −1.23 to −0.28 eV. Within 1.5 eV of the Fermi level it is lowest (0.83) at −0.15 eV."]}, "run_times": {"this_property": ["Our DFT code, r²SCAN single point with density of states, 2 runs (8 atoms, 2,366-point k-mesh for the density of states, spin-polarised): 58 s (392 k-points) and 3.8 min (1,452 k-points) on 16 vCPUs (Intel Xeon)."]}}